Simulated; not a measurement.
{"formula": "Fr3WF8", "space_group": "I-42m", "property": "effective masses", "method": {"name": "r²SCAN+U without spin–orbit coupling or phonons, as the bare bands' conductivity masses, averaged over each edge's carriers at 300 K", "program": "The DFT code and BoltzTraP2 26.3.1"}, "notes": ["A carrier's mass is the harmonic mean over directions.", "The distance to the next band is the least at one k-point, among the states within 0.1 eV of the edge.", "A density-of-states mass is that of one band with both spins which would hold as many carriers.", "Spin–orbit coupling on its heavy atoms can change the masses markedly.", "The moments are held in their order, which a real crystal may have lost at 300 K. Another order, even of nearly the same energy, can halve or double a heavy mass.", "Values are capped at 50 mₑ. A heavier mass is only rough, and the interpolation's noise can make it far too light.", "These masses can depend strongly on the U, and with the same U two codes differed by a quarter in one of our tests. Real carriers in such a crystal may hop as small polarons, which are left out.", "Coordinates of k are in the reciprocal axes of the conventional cell.", "The remaining notes are on the crystal's structure and ground state.", "Nearly all the compounds of Fr from which the hull is built are copies of like elements' compounds, so a missing competing phase is likelier than usual.", "The gap in r²SCAN+U may be too narrow, but a U on Mo or W can also open a gap in a crystal that is really a metal.", "The magnetic orders were compared without spin–orbit coupling, which is strong on W, and can change which is lowest.", "r²SCAN+U can choose the wrong magnetic order, or give one to a crystal that really has none.", "A U can give moments to a compound with one d electron that really has none, as it does the metal SrVO₃, and VO₂, whose ions really pair."], "caution": "Some of these results are doubtful; see the notes after them.", "values": {"electron_mass_mₑ": 3.4, "electron_masses_by_direction_mₑ": {"in the ab plane": 3.7, "along c": 2.9}, "electron_density_of_states_mass_mₑ": 2.0, "effective_density_of_conduction_states_at_300_K_per_cm3": 6.9e+19, "conduction_bottom_at": "zone-boundary point k = (0, 0, 1)", "distance_to_the_next_conduction_band_of_its_spin_eV": 0.77, "distance_to_the_conduction_bottom_of_the_other_spin_eV": 0.17, "hole_mass_mₑ": 22, "hole_masses_by_direction_mₑ": {"in the ab plane": 16, "along c": "over 50"}, "hole_density_of_states_mass_mₑ": 13, "effective_density_of_valence_states_at_300_K_per_cm3": 1.1e+21, "valence_top_at": "zone-boundary point k = (0.5, 0.5, 0.5)", "distance_to_the_next_valence_band_of_its_spin_eV": 2.32, "distance_to_the_valence_top_of_the_other_spin_eV": 2.4}, "structure": {"cell": {"a": 7.27, "c": 9.213}, "sites": [["Fr", "2a", 0, 0, 0], ["Fr", "4d", 0, 0.5, 0.25], ["W", "2b", 0, 0, 0.5], ["F", "8i", 0.1139, 0.1139, 0.3246], ["F", "8i", 0.1884, 0.1884, 0.5654]], "relaxed_in": "r²SCAN+U (U = 3 eV on W)", "starting_structure": "a guess, made by putting other elements into another crystal's structure, with its cell estimated from like compounds, by learned potentials and a fit to DFT's volumes"}, "ground_state": {"method": "r²SCAN+U", "program": "dft", "energy_above_hull_meV_per_atom": 0, "magnetic_order": "ferromagnetic", "kind_of_order_is_decided_in_this_method": false}, "notes_on_the_results": {"notes": ["Holes, whose edge lies at the zone-boundary point k = (0.5, 0.5, 0.5): 16.5 mₑ in the ab plane and 57 along c, with a harmonic mean of 21.6. Their density-of-states mass, that of one band with both spins which would hold as many carriers as all their valleys do, is 12.7 mₑ. At the edge's own wavevector, the next band of its spin lies 2.46 eV lower. Among the states within 0.1 eV of the edge, that vertical distance falls to about 2.32 eV. The other spin's edge lies about 2.40 eV lower.", "HSE06 puts the conduction bottom in the other spin, so the electrons' masses may differ from these.", "The remaining notes are on the crystal's structure and ground state.", "The magnetic order is undecided, since the lowest states are too close to rank with confidence.", "The gap depends on the order: in r²SCAN+U and on the same k-points, another state, with opposed spins and no net moment, has a gap that is 0.12 eV wider."], "on_the_method": {"known_error": "We have no test on magnets or on bands as narrow as its electrons' and holes', whose masses depend strongly on the functional and the U, and whose real carriers often hop as small polarons."}}, "run_times": {"this_property": ["r²SCAN+U single point with band energies, 4 runs (12 atoms, 192 k-points, spin-polarised): from 53 s (bands at 27 k-points) to 2.6 min (bands at 320 k-points) on 16 vCPUs (Intel Xeon), summing to 7.0 min.", "r²SCAN+U single point with band energies, 2 runs (12 atoms, 192 k-points, spin-polarised): 2.1 min (bands at 3 k-points) and 2.8 min (bands at 1 k-point) on 4 vCPUs (Intel Xeon).", "BoltzTraP2, band interpolation and Boltzmann transport (12 atoms, 4 bands, 90 irreducible k-points): 4 s on 4 vCPUs (Intel Xeon).", "Together these used 2.2 vCPU-hours."]}}